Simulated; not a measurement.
{"material": "amorphous SiO₂/largely crystalline HfO₂ with an oxide layer of 75% Ge and 25% Mg", "family": "dipole layers between amorphous silica and largely crystalline hafnia", "design": {"dopant": "Mg", "codopant": "Ge", "share": 75}, "added_cations_1e14_per_cm2": {"Ge": 5.44, "Mg": 1.81}, "method": "Learned potentials made this structure. NEP89 quenched the two films, and PET-MAD relaxed them, and then, with every mass set to 25 u, melted the middle of the stack at 5000 K, held it at 3200 K for 4.5 ps, cooled it to 1400 K in 9 ps and then to 100 K, and relaxed it. r²SCAN at 500 eV (PAW, Γ point, dipole correction) then relaxed it for up to 12 steps, towards 0.12 eV/Å. Atoms tagged 0 stayed where the potentials put them, and those tagged 2 moved as one body. The undoped stacks' and crystalline oxides' values were calculated beforehand in the DFT code, with the same PAW files. A threshold shift is the vacuum step of a blank, which is the same stack with a layer of HfO₂, less this stack's.", "check_against_measurements": "This method missed its check: for six elements, differences between mean shifts were 0.32 V off, where 0.25 was allowed and predicting no change gives 0.44. That supports a large change's direction, and not its size. The other quantities are unchecked. No measured shift was compared for Ge.", "limits": "There is no silicon channel, gate metal or fixed charge, and the layer was put at the interface by hand. The potentials have no explicit long-range electrostatics. PET-MAD's energies favour large dipoles more than r²SCAN's do, so it probably exaggerates differences between layers. The slab's free faces can set its gap. The melt's height is fixed by an assumed volume for each oxide, which the added thickness mostly repeats.", "note": "This is one small glass. Its step scatters from glass to glass by 0.6 to 1.2 V, depending on the layer, so only the mean of many is a prediction. A state's shares are as the DFT code divides it among the atoms, and another division would give other shares.", "zero_of_the_shifts": "The blank only adds HfO₂ to HfO₂, which should shift nothing, yet its vacuum step lies 0.26 ± 0.05 V from that of the stack with no layer, for an unknown cause. So the zero of these shifts is unsure by about that much, and those from the blank were mostly more negative than the measured ones. This layer's mean shift is negative from the blank and positive from the stack with no layer, so the calculation doesn't show which way it moves a threshold.", "threshold_shift_of_all_cells_V": {"mean": -0.193, "standard_error": 0.07, "cells": 127, "mean_from_the_stack_with_no_layer": 0.063}, "r2SCAN": {"vacuum_step_hafnia_less_silica_eV": -1.113, "slab_gap_eV": 3.675, "highest_filled_state_shares": {"O": 0.94, "Si": 0.0, "Hf": 0.05, "Ge": 0.01, "Mg": 0.0}, "lowest_empty_state_shares": {"O": 0.58, "Si": 0.01, "Hf": 0.14, "Ge": 0.24, "Mg": 0.03}, "threshold_shift_V": -0.564, "largest_force_left_eV_per_angstrom": 0.066, "dopants": {"Ge": {"effective_coordination_number": 4.09, "oxygen_bond_angstrom": 1.766, "share_of_its_oxygens_on_Si": 0.1, "share_of_its_oxygens_on_Hf": 0.67}, "Mg": {"effective_coordination_number": 2.91, "oxygen_bond_angstrom": 1.896, "share_of_its_oxygens_on_Si": 0.5, "share_of_its_oxygens_on_Hf": 0.17}}, "Si_O_Si_bridges": 45, "oxygens_on_one_Si": 6, "O_O_bonds": 0}, "structure_from_the_learned_potentials": {"cell_angstrom": [10.5, 10.5, 29.0], "elements": "O O O O Si O O Si Si Si O O Si O O O O Si Si O O O O O Si Si O Si O O O O O Si Si Si O Si Si Si Si O O O O O O Si O O O O O O O O O O Si Si Si O O Si O O Si O O O Si O O O Hf O O Hf O O O Hf O O Hf O Hf Hf O O O O Hf Hf Hf O O O Hf Hf O O O O O O O Hf Hf Hf Hf O O Hf Hf O O O O Hf O O Hf Hf O Hf O Hf O O O Hf O O O O O O Hf O O O O O Ge O O O Ge O O O O Ge O O Mg Mg O Ge Ge O Ge O O O", "tags": "0100101111100111011011101001101010000000011100100110101000010000011011102121121212222122211211122112222222111111122211111211211212121212222212111111111111111111111111", "positions_angstrom": [[6.782, 2.084, 7.567], [9.644, 8.305, 10.612], [2.41, 1.189, 8.365], [6.141, 0.869, 5.328], [1.278, 6.135, 12.06], [6.708, 7.78, 6.596], [5.051, 7.457, 12.283], [0.118, 0.752, 11.624], [9.873, 4.984, 9.814], [6.291, 8.515, 12.258], [2.66, 3.284, 12.656], [4.824, 8.987, 5.449], [7.979, 6.825, 7.014], [4.821, 2.075, 11.99], [4.764, 6.119, 9.968], [8.561, 5.906, 10.248], [10.348, 5.186, 8.249], [2.576, 0.298, 9.716], [8.399, 7.483, 9.991], [9.706, 1.882, 7.97], [1.507, 0.768, 10.814], [6.791, 8.658, 13.817], [9.424, 3.529, 10.16], [5.014, 4.557, 7.765], [5.312, 0.807, 11.163], [10.426, 5.354, 6.634], [1.465, 5.712, 6.182], [4.027, 3.45, 11.774], [2.224, 9.274, 9.33], [2.702, 5.34, 8.46], [0.608, 5.55, 10.718], [10.083, 3.88, 6.078], [0.3, 1.977, 12.682], [9.359, 0.531, 8.804], [7.016, 2.098, 5.955], [4.957, 0.007, 6.056], [5.346, 5.989, 5.506], [6.513, 0.741, 8.424], [1.21, 9.049, 8.088], [5.143, 7.518, 6.116], [9.977, 2.309, 6.424], [7.155, 8.064, 10.926], [10.237, 9.952, 12.495], [8.423, 3.922, 13.767], [9.336, 6.486, 6.139], [7.905, 10.429, 8.443], [4.058, 0.337, 10.263], [2.366, 6.455, 7.333], [0.948, 1.643, 6.089], [5.735, 10.003, 11.974], [6.363, 1.275, 9.958], [7.331, 5.355, 7.203], [0.646, 5.441, 13.374], [8.602, 1.874, 5.615], [3.846, 3.67, 10.14], [1.222, 7.476, 7.878], [6.362, 3.542, 5.554], [3.753, 7.246, 6.979], [2.174, 0.802, 6.769], [4.428, 6.169, 11.566], [5.979, 4.816, 6.484], [10.334, 9.829, 8.363], [5.356, 10.391, 7.653], [4.13, 4.898, 9.081], [1.809, 9.721, 6.74], [2.87, 6.047, 11.872], [1.767, 2.15, 13.437], [3.577, 0.885, 5.948], [9.444, 0.867, 10.419], [4.941, 4.751, 12.194], [10.116, 8.36, 12.183], [8.545, 7.534, 8.334], [7.692, 5.684, 21.846], [7.266, 6.185, 14.81], [2.44, 6.803, 22.142], [7.889, 2.512, 18.554], [9.282, 2.554, 16.4], [9.442, 1.551, 22.144], [0.226, 10.497, 15.775], [7.69, 8.21, 21.654], [6.362, 9.412, 19.448], [4.19, 4.219, 23.242], [4.182, 2.962, 21.659], [5.941, 8.175, 23.605], [2.44, 1.554, 22.144], [4.653, 10.22, 15.741], [5.942, 6.801, 22.137], [4.19, 9.468, 23.24], [2.443, 5.369, 23.672], [4.06, 10.105, 18.538], [0.196, 7.846, 17.62], [0.687, 8.209, 21.656], [7.597, 0.533, 19.424], [4.373, 8.395, 19.528], [4.242, 2.702, 19.554], [5.944, 5.367, 23.666], [0.688, 2.96, 21.661], [1.652, 5.486, 17.048], [5.808, 4.837, 15.326], [5.942, 1.552, 22.142], [9.441, 2.924, 23.614], [2.438, 8.176, 23.612], [5.94, 0.116, 23.669], [2.442, 0.118, 23.67], [4.19, 0.437, 21.85], [7.69, 2.959, 21.658], [2.703, 3.899, 18.896], [3.193, 6.764, 16.422], [7.504, 4.161, 19.568], [9.29, 5.64, 14.165], [7.598, 7.84, 19.018], [2.203, 8.547, 15.837], [6.636, 0.764, 17.509], [0.69, 9.465, 23.241], [7.691, 9.464, 23.239], [9.442, 0.114, 23.671], [10.228, 4.226, 19.11], [2.346, 7.792, 19.912], [5.961, 7.038, 20.018], [0.67, 2.538, 19.531], [9.56, 1.465, 20.067], [7.691, 0.435, 21.852], [10.101, 5.83, 17.923], [2.565, 3.646, 16.992], [9.44, 8.173, 23.608], [0.482, 8.613, 19.632], [9.638, 5.615, 16.068], [7.692, 4.218, 23.239], [5.613, 4.171, 19.527], [9.44, 5.367, 23.668], [3.89, 4.798, 15.994], [0.691, 4.216, 23.245], [2.452, 1.689, 20.103], [5.94, 2.927, 23.61], [1.37, 2.677, 15.023], [0.691, 0.433, 21.851], [0.693, 5.682, 21.852], [2.44, 2.926, 23.616], [9.443, 6.8, 22.139], [4.182, 8.212, 21.656], [8.026, 5.746, 18.486], [4.19, 5.686, 21.851], [5.893, 1.522, 20.096], [9.626, 7.055, 19.863], [0.949, 9.287, 16.858], [7.159, 8.092, 16.948], [1.151, 2.192, 17.52], [5.747, 3.372, 14.128], [7.284, 2.564, 13.77], [9.225, 7.458, 13.178], [2.49, 0.763, 13.616], [4.122, 7.223, 17.956], [7.401, 1.708, 12.318], [6.577, 7.761, 15.332], [4.924, 7.026, 15.306], [7.343, 1.471, 15.136], [8.113, 2.406, 10.76], [3.176, 9.898, 14.646], [1.119, 7.76, 12.208], [4.847, 0.462, 17.247], [0.231, 1.731, 16.08], [6.72, 3.816, 16.696], [7.524, 2.243, 16.726], [1.18, 10.062, 18.387], [8.928, 9.467, 19.224], [4.156, 2.147, 17.494]]}, "structure_after_r2SCAN": {"cell_angstrom": [10.5, 10.5, 29.0], "elements": "O O O O Si O O Si Si Si O O Si O O O O Si Si O O O O O Si Si O Si O O O O O Si Si Si O Si Si Si Si O O O O O O Si O O O O O O O O O O Si Si Si O O Si O O Si O O O Si O O O Hf O O Hf O O O Hf O O Hf O Hf Hf O O O O Hf Hf Hf O O O Hf Hf O O O O O O O Hf Hf Hf Hf O O Hf Hf O O O O Hf O O Hf Hf O Hf O Hf O O O Hf O O O O O O Hf O O O O O Ge O O O Ge O O O O Ge O O Mg Mg O Ge Ge O Ge O O O", "tags": "0100101111100111011011101001101010000000011100100110101000010000011011102121121212222122211211122112222222111111122211111211211212121212222212111111111111111111111111", "positions_angstrom": [[6.782, 2.084, 7.567], [9.775, 8.336, 10.532], [2.41, 1.189, 8.365], [6.141, 0.869, 5.328], [1.412, 6.206, 12.002], [6.708, 7.78, 6.596], [5.254, 7.432, 12.254], [0.142, 0.8, 11.604], [9.978, 5.02, 9.836], [6.424, 8.565, 12.203], [2.732, 3.336, 12.566], [4.824, 8.987, 5.449], [7.979, 6.825, 7.014], [4.895, 2.088, 11.973], [4.818, 6.119, 9.926], [8.67, 5.944, 10.29], [10.348, 5.186, 8.249], [2.586, 0.299, 9.709], [8.502, 7.513, 9.976], [9.706, 1.882, 7.97], [1.519, 0.805, 10.782], [6.994, 8.766, 13.715], [9.57, 3.564, 10.231], [5.014, 4.557, 7.765], [5.331, 0.812, 11.139], [10.426, 5.354, 6.634], [1.465, 5.712, 6.182], [4.119, 3.465, 11.742], [2.234, 9.277, 9.324], [2.702, 5.34, 8.46], [0.751, 5.634, 10.649], [10.083, 3.88, 6.078], [0.368, 2.011, 12.669], [9.359, 0.531, 8.804], [7.016, 2.098, 5.955], [4.957, 0.007, 6.056], [5.346, 5.989, 5.506], [6.513, 0.741, 8.424], [1.21, 9.049, 8.088], [5.143, 7.518, 6.116], [9.977, 2.309, 6.424], [7.274, 8.165, 10.861], [10.279, 9.987, 12.457], [8.487, 4.008, 13.581], [9.336, 6.486, 6.139], [7.905, 10.429, 8.443], [4.066, 0.351, 10.256], [2.366, 6.455, 7.333], [0.948, 1.643, 6.089], [5.731, 10.0, 11.943], [6.369, 1.295, 9.941], [7.331, 5.355, 7.203], [0.797, 5.482, 13.298], [8.602, 1.874, 5.615], [3.906, 3.662, 10.117], [1.222, 7.476, 7.878], [6.362, 3.542, 5.554], [3.753, 7.246, 6.979], [2.174, 0.802, 6.769], [4.559, 6.19, 11.534], [5.979, 4.816, 6.484], [10.334, 9.829, 8.363], [5.356, 10.391, 7.653], [4.13, 4.898, 9.081], [1.809, 9.721, 6.74], [3.008, 6.123, 11.864], [1.877, 2.18, 13.34], [3.577, 0.885, 5.948], [9.462, 0.898, 10.403], [5.05, 4.759, 12.154], [10.236, 8.405, 12.105], [8.545, 7.534, 8.334], [8.029, 5.974, 21.679], [7.46, 6.288, 14.688], [2.777, 7.093, 21.976], [8.198, 2.723, 18.395], [9.556, 2.794, 16.233], [9.779, 1.842, 21.977], [0.4, 10.639, 15.687], [8.027, 8.5, 21.487], [6.691, 9.627, 19.287], [4.527, 4.51, 23.076], [4.519, 3.253, 21.493], [6.278, 8.466, 23.439], [2.777, 1.844, 21.977], [4.95, 10.521, 15.512], [6.28, 7.092, 21.971], [4.527, 9.759, 23.074], [2.78, 5.659, 23.506], [4.384, 10.205, 18.287], [0.494, 8.012, 17.44], [1.024, 8.5, 21.49], [7.903, 0.743, 19.281], [4.685, 8.546, 19.333], [4.585, 2.977, 19.384], [6.281, 5.658, 23.499], [1.026, 3.25, 21.494], [1.881, 5.6, 16.857], [6.009, 4.912, 15.115], [6.279, 1.842, 21.976], [9.778, 3.214, 23.447], [2.775, 8.466, 23.445], [6.278, 0.406, 23.502], [2.779, 0.408, 23.503], [4.527, 0.727, 21.683], [8.027, 3.25, 21.491], [2.996, 4.098, 18.69], [3.432, 6.892, 16.268], [7.884, 4.389, 19.419], [9.43, 5.677, 14.037], [7.933, 8.062, 18.86], [2.502, 8.703, 15.643], [6.921, 0.964, 17.385], [1.028, 9.755, 23.074], [8.028, 9.754, 23.072], [9.779, 0.405, 23.504], [10.464, 4.447, 18.988], [2.671, 7.953, 19.79], [6.292, 7.266, 19.851], [1.004, 2.802, 19.397], [9.902, 1.721, 19.908], [8.029, 0.725, 21.685], [10.404, 6.01, 17.73], [2.828, 3.766, 16.802], [9.777, 8.463, 23.442], [0.811, 8.822, 19.462], [9.847, 5.738, 15.919], [8.03, 4.508, 23.072], [5.988, 4.408, 19.383], [9.777, 5.657, 23.501], [4.109, 4.939, 15.787], [1.029, 4.507, 23.078], [2.797, 1.948, 19.947], [6.277, 3.218, 23.444], [1.604, 2.747, 14.912], [1.029, 0.724, 21.684], [1.03, 5.972, 21.685], [2.777, 3.217, 23.449], [9.78, 7.091, 21.972], [4.519, 8.502, 21.489], [8.341, 5.982, 18.325], [4.527, 5.976, 21.684], [6.195, 1.758, 19.932], [9.952, 7.29, 19.719], [1.254, 9.439, 16.668], [7.418, 8.274, 16.799], [1.398, 2.346, 17.404], [5.885, 3.332, 14.064], [7.437, 2.577, 13.67], [9.342, 7.474, 13.054], [2.602, 0.788, 13.461], [4.349, 7.307, 17.819], [7.502, 1.687, 12.238], [6.811, 7.866, 15.225], [5.148, 7.189, 15.178], [7.684, 1.557, 15.053], [8.166, 2.48, 10.703], [3.51, 10.017, 14.453], [1.246, 7.831, 12.146], [5.156, 0.659, 17.062], [0.45, 1.867, 15.99], [6.957, 3.979, 16.51], [7.81, 2.434, 16.596], [1.582, 10.19, 18.19], [9.266, 9.7, 19.033], [4.444, 2.328, 17.347]]}, "run_times": ["melt and quench of 2 cells with the learned potential PET-MAD, 64 runs (166 atoms): 1,960 to 6,501 s each on 4 vCPUs (AMD EPYC, Intel Xeon).", "r²SCAN relaxation, 128 runs (166 atoms): 92 to 930 s each on 16 vCPUs (AMD EPYC, Intel Xeon).", "HSE06 single point, 4 runs (166 atoms): 463 to 975 s each on 16 vCPUs (AMD EPYC, Intel Xeon)."]}